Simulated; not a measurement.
{"material": "amorphous Al₀.₇Zr₀.₃O₁.₄₁N₀.₁₆ on GaN", "family": "amorphous insulators on GaN and silicon carbide", "design": {"channel": "GaN", "host": "Al", "guest": "Zr", "share": 0.3, "nitrogen": 0.1}, "what": "one cell of amorphous Al₀.₇Zr₀.₃O₁.₄₁N₀.₁₆", "formula": "Al31Zr13N7O62", "method": "Quenched from the melt with the learned potential PET-MAD, which also gave the vibrations, and relaxed with its cell in r²SCAN (our DFT code). The gap with vibrations is from one snapshot, so its difference from the gap at rest is noisy. A gap is at Γ. It passes over one filled level for every 20 anions, and up to as many empty ones that are spread over fewer than ten atoms. The optical permittivity is from r²SCAN in VASP.", "check_against_measurements": {"summary": "Barriers for holes were compared with 18 photoemission values from three groups, mostly of simple oxides on GaN. A change of insulator within one group's values was 0.63 eV off, against 1.03 eV for predicting no change, but among the metal oxides alone it was hardly better than predicting no change. Barriers for electrons failed the same check (1.6 eV off, no better than no change), and oxynitrides, the interface's own dipole and the other properties are unchecked.", "properties": {"barrier for holes": {"bar": "missed, with an error in a change of 0.63 eV, where 0.5 was allowed and predicting no change gives 1.03", "least_change_taken_as_resolved": "0.65 eV"}}, "failed": {"barrier for electrons": "an error in a change of 1.63 eV, against a bar of 0.50 and 1.60 for predicting no change"}}, "known_limit": "Against 12 measured cases on GaN and SiC, ten of this method's conduction edges were within about 0.8 eV, as often high as low. MgO's was about 3 eV too low, and that of an oxide of Al and Ti 1.5 eV too high. So a change in the barrier for electrons between insulators was no better than predicting none.", "caveats": ["By our own rule, a cell is partly crystallised if its cations' strongest Bragg peak is over half a perfect crystal's. Glassy ones have 0.15 to 0.4 of it, and some lie between.", "The hybrid's gaps of these glasses can miss those of real films by about 2 eV either way. Silica's is 9.9 eV against a measured 8.9 (Afanas'ev and Stesmans, 2000), and MgO's barriers on GaN are 2.3 eV for holes and 0.1 for electrons, against a measured 1.2 and 2.8 (Supardan and colleagues, 2019)."], "quench_ps": 14.1, "partly_crystallised": false, "density_g_cm3": 3.665, "optical_permittivity_zz": 3.339, "gap_ev": {"r2scan": 4.062, "hse06": 5.015, "dielectric_dependent_pbe0": 6.196, "dielectric_dependent_pbe0_with_vibrations": 6.042}, "cations": {"Al": {"anions_around": 4.355, "median_bond_angstrom": 1.799}, "Zr": {"anions_around": 6.154, "median_bond_angstrom": 2.118}}, "largest_force_left_ev_angstrom": 0.063, "structure_from_learned_potential": {"lattice_angstrom": [[11.224, 0.0, 0.0], [0.0, 11.224, 0.0], [0.0, 0.0, 11.224]], "sites_fractional": [["Zr", 0.8854, 0.5793, 0.0008], ["Al", 0.8262, 0.4515, 0.7105], ["Al", 0.0715, 0.2789, 0.3113], ["O", 0.162, 0.15, 0.3338], ["O", 0.7227, 0.6655, 0.9227], ["O", 0.0186, 0.5874, 0.2871], ["Zr", 0.6648, 0.4317, 0.176], ["Zr", 0.8179, 0.1713, 0.1502], ["O", 0.3676, 0.9985, 0.9686], ["Al", 0.5486, 0.427, 0.6913], ["O", 0.7519, 0.2562, 0.5148], ["O", 0.5618, 0.9344, 0.8908], ["Zr", 0.4257, 0.6119, 0.1988], ["Al", 0.9137, 0.915, 0.0297], ["Al", 0.0415, 0.7371, 0.3714], ["O", 0.5195, 0.2874, 0.6264], ["O", 0.979, 0.3334, 0.4151], ["O", 0.214, 0.1494, 0.0732], ["O", 0.5056, 0.0101, 0.1353], ["O", 0.4455, 0.0057, 0.7112], ["O", 0.6882, 0.4721, 0.6399], ["O", 0.3117, 0.1257, 0.5654], ["Zr", 0.8291, 0.9218, 0.339], ["N", 0.6306, 0.1656, 0.8154], ["O", 0.0649, 0.7391, 0.5298], ["O", 0.1029, 0.7083, 0.7457], ["N", 0.4164, 0.2082, 0.2462], ["O", 0.0748, 0.1633, 0.6223], ["Al", 0.1947, 0.0838, 0.6664], ["Al", 0.0828, 0.7247, 0.9009], ["O", 0.7842, 0.3194, 0.2588], ["O", 0.7211, 0.1018, 0.2865], ["O", 0.8755, 0.0684, 0.7418], ["Zr", 0.6533, 0.1567, 0.616], ["Al", 0.7623, 0.0761, 0.8582], ["O", 0.8272, 0.177, 0.9648], ["O", 0.3833, 0.009, 0.3798], ["Al", 0.4746, 0.6919, 0.6158], ["Al", 0.483, 0.0775, 0.8542], ["Zr", 0.2762, 0.5422, 0.7071], ["Al", 0.8278, 0.3395, 0.4098], ["Al", 0.5575, 0.8916, 0.7322], ["Zr", 0.2864, 0.8456, 0.3415], ["O", 0.8786, 0.5714, 0.6193], ["O", 0.541, 0.7345, 0.7552], ["O", 0.452, 0.533, 0.6315], ["O", 0.6823, 0.9708, 0.676], ["Al", 0.5611, 0.7886, 0.4176], ["O", 0.5659, 0.431, 0.8473], ["O", 0.0491, 0.9937, 0.0135], ["Al", 0.481, 0.8994, 0.0234], ["Al", 0.4062, 0.3632, 0.3131], ["N", 0.9367, 0.7592, 0.9712], ["N", 0.3458, 0.5799, 0.8727], ["O", 0.8495, 0.803, 0.7209], ["Al", 0.3671, 0.2729, 0.5939], ["Al", 0.8361, 0.9392, 0.6507], ["O", 0.7942, 0.5675, 0.1621], ["Al", 0.9749, 0.1931, 0.7291], ["Al", 0.579, 0.2877, 0.9202], ["N", 0.4426, 0.7459, 0.3162], ["Al", 0.3806, 0.1369, 0.0899], ["O", 0.0788, 0.5742, 0.9558], ["O", 0.1932, 0.6942, 0.3305], ["O", 0.1338, 0.3865, 0.2105], ["O", 0.8421, 0.4727, 0.8632], ["O", 0.648, 0.8916, 0.343], ["O", 0.8621, 0.3028, 0.7354], ["O", 0.2415, 0.934, 0.1939], ["Zr", 0.5216, 0.6214, 0.9133], ["O", 0.6582, 0.3001, 0.0589], ["Al", 0.4083, 0.9889, 0.5478], ["Al", 0.8872, 0.3182, 0.9044], ["N", 0.434, 0.216, 0.9468], ["O", 0.7923, 0.9373, 0.9295], ["O", 0.5364, 0.4523, 0.2938], ["O", 0.3127, 0.7051, 0.6309], ["O", 0.9322, 0.3847, 0.0436], ["Al", 0.1852, 0.8083, 0.6302], ["O", 0.8678, 0.7378, 0.3591], ["Al", 0.7385, 0.5778, 0.5339], ["Al", 0.0257, 0.6268, 0.6326], ["O", 0.3417, 0.3046, 0.4445], ["Al", 0.2331, 0.5381, 0.9788], ["N", 0.8862, 0.9891, 0.1729], ["Al", 0.3119, 0.1556, 0.3769], ["O", 0.3163, 0.3506, 0.7211], ["O", 0.8597, 0.9711, 0.5013], ["O", 0.2563, 0.5953, 0.1212], ["O", 0.3201, 0.4932, 0.3001], ["Al", 0.8657, 0.5921, 0.3001], ["O", 0.1179, 0.5029, 0.6412], ["O", 0.7869, 0.5018, 0.4037], ["Al", 0.8058, 0.788, 0.8678], ["O", 0.045, 0.8908, 0.3248], ["O", 0.0298, 0.2481, 0.8758], ["O", 0.1687, 0.9398, 0.7279], ["O", 0.5454, 0.0835, 0.4958], ["Zr", 0.1978, 0.9811, 0.9138], ["O", 0.2431, 0.1393, 0.8087], ["O", 0.4949, 0.8469, 0.5543], ["Al", 0.1742, 0.5447, 0.2542], ["O", 0.5449, 0.5331, 0.0769], ["O", 0.2014, 0.8118, 0.9408], ["Al", 0.3049, 0.2745, 0.8624], ["O", 0.618, 0.6717, 0.509], ["O", 0.9971, 0.1982, 0.1879], ["O", 0.2313, 0.378, 0.9612], ["Zr", 0.5504, 0.0645, 0.3029], ["O", 0.2601, 0.9001, 0.52], ["Zr", 0.0975, 0.2932, 0.0495], ["Zr", 0.088, 0.0217, 0.2022], ["O", 0.4719, 0.7458, 0.0445]]}, "structure_after_r2scan": {"lattice_angstrom": [[11.423, 0.073, -0.042], [0.073, 11.119, -0.053], [-0.042, -0.053, 11.105]], "sites_fractional": [["Zr", 0.886, 0.5803, 0.0031], ["Al", 0.8281, 0.4509, 0.7097], ["Al", 0.0704, 0.2812, 0.3143], ["O", 0.1634, 0.1527, 0.335], ["O", 0.727, 0.6663, 0.9273], ["O", 0.02, 0.5911, 0.2826], ["Zr", 0.6644, 0.4349, 0.1788], ["Zr", 0.8192, 0.1728, 0.1515], ["O", 0.3686, 0.9982, 0.9657], ["Al", 0.5535, 0.4294, 0.6884], ["O", 0.7493, 0.2574, 0.5145], ["O", 0.5625, 0.9328, 0.891], ["Zr", 0.4223, 0.6112, 0.1976], ["Al", 0.9159, 0.9173, 0.0302], ["Al", 0.0444, 0.7383, 0.3703], ["O", 0.5222, 0.2881, 0.6266], ["O", 0.9761, 0.334, 0.4179], ["O", 0.2153, 0.1479, 0.0706], ["O", 0.5039, 0.0082, 0.1346], ["O", 0.4454, 0.0055, 0.7113], ["O", 0.6908, 0.4777, 0.642], ["O", 0.3114, 0.1272, 0.5666], ["Zr", 0.8204, 0.9228, 0.3378], ["N", 0.6299, 0.165, 0.8163], ["O", 0.0651, 0.7394, 0.5301], ["O", 0.1049, 0.7059, 0.7453], ["N", 0.4148, 0.2069, 0.2453], ["O", 0.071, 0.1546, 0.621], ["Al", 0.1947, 0.0821, 0.6651], ["Al", 0.0826, 0.7252, 0.9018], ["O", 0.7857, 0.3199, 0.2604], ["O", 0.7148, 0.1003, 0.2798], ["O", 0.8696, 0.0668, 0.7408], ["Zr", 0.6539, 0.155, 0.616], ["Al", 0.7613, 0.0778, 0.8604], ["O", 0.8276, 0.1798, 0.9658], ["O", 0.3823, 0.0084, 0.3796], ["Al", 0.4716, 0.6913, 0.6129], ["Al", 0.4847, 0.0775, 0.8549], ["Zr", 0.278, 0.5418, 0.7036], ["Al", 0.8277, 0.341, 0.413], ["Al", 0.5568, 0.8899, 0.7305], ["Zr", 0.2814, 0.8476, 0.3416], ["O", 0.8833, 0.5686, 0.6188], ["O", 0.5385, 0.7322, 0.7541], ["O", 0.4524, 0.5318, 0.6283], ["O", 0.6791, 0.9668, 0.6727], ["Al", 0.5581, 0.7879, 0.4151], ["O", 0.5674, 0.4324, 0.8467], ["O", 0.0477, 0.9967, 0.0141], ["Al", 0.4795, 0.8979, 0.0213], ["Al", 0.4091, 0.3623, 0.3141], ["N", 0.9385, 0.7608, 0.971], ["N", 0.3465, 0.5762, 0.8733], ["O", 0.8456, 0.7997, 0.7199], ["Al", 0.3722, 0.272, 0.5952], ["Al", 0.831, 0.9365, 0.6497], ["O", 0.7949, 0.5683, 0.1636], ["Al", 0.973, 0.1872, 0.7281], ["Al", 0.5774, 0.2887, 0.9219], ["N", 0.4377, 0.7463, 0.3164], ["Al", 0.38, 0.1353, 0.0887], ["O", 0.0799, 0.5735, 0.9538], ["O", 0.1952, 0.691, 0.3351], ["O", 0.1334, 0.3869, 0.2135], ["O", 0.844, 0.473, 0.8633], ["O", 0.6446, 0.8896, 0.3416], ["O", 0.8638, 0.3009, 0.734], ["O", 0.2428, 0.9366, 0.1911], ["Zr", 0.5184, 0.6193, 0.9119], ["O", 0.6576, 0.3011, 0.0612], ["Al", 0.4065, 0.9894, 0.5479], ["Al", 0.889, 0.3189, 0.9047], ["N", 0.4346, 0.2173, 0.9472], ["O", 0.7926, 0.9391, 0.9322], ["O", 0.5374, 0.4493, 0.2968], ["O", 0.3131, 0.7059, 0.6306], ["O", 0.9353, 0.3863, 0.0448], ["Al", 0.1846, 0.8081, 0.6309], ["O", 0.8713, 0.7418, 0.3583], ["Al", 0.7415, 0.5831, 0.5361], ["Al", 0.029, 0.6233, 0.6302], ["O", 0.3456, 0.3056, 0.4458], ["Al", 0.2315, 0.5379, 0.9773], ["N", 0.8892, 0.9893, 0.1768], ["Al", 0.3116, 0.1568, 0.3766], ["O", 0.3189, 0.3501, 0.7215], ["O", 0.8534, 0.9744, 0.5006], ["O", 0.2544, 0.5964, 0.1207], ["O", 0.3219, 0.4912, 0.298], ["Al", 0.8695, 0.5931, 0.3006], ["O", 0.1246, 0.5007, 0.6336], ["O", 0.7891, 0.5055, 0.4043], ["Al", 0.8056, 0.7877, 0.8694], ["O", 0.0575, 0.8911, 0.3262], ["O", 0.0276, 0.2431, 0.8765], ["O", 0.168, 0.9389, 0.731], ["O", 0.5435, 0.0843, 0.4951], ["Zr", 0.1984, 0.9832, 0.9177], ["O", 0.2416, 0.1405, 0.8088], ["O", 0.4923, 0.8464, 0.553], ["Al", 0.1762, 0.5444, 0.2546], ["O", 0.546, 0.5344, 0.0786], ["O", 0.1986, 0.8124, 0.9438], ["Al", 0.3056, 0.2748, 0.8627], ["O", 0.6188, 0.6724, 0.5069], ["O", 0.9976, 0.1994, 0.1894], ["O", 0.2287, 0.3763, 0.9623], ["Zr", 0.5473, 0.0654, 0.3017], ["O", 0.2585, 0.9032, 0.5226], ["Zr", 0.0977, 0.2919, 0.0489], ["Zr", 0.0885, 0.0224, 0.2044], ["O", 0.4683, 0.7445, 0.042]]}, "run_times": ["r²SCAN and HSE06 on the channel's crystal in our DFT code (4 atoms): 11 s on 16 vCPUs (Intel Xeon).", "melt, quench and vibrations of the glass with PET-MAD, 6 runs (113 atoms): 2,261 to 6,283 s each on 4 vCPUs (AMD EPYC).", "r²SCAN relaxation of the glass in our DFT code, 6 runs (113 atoms): 131 to 214 s each on 16 vCPUs (AMD EPYC, Intel Xeon).", "levels of the glass in our DFT code, once with HSE06 and twice with dielectric-dependent PBE0, 6 runs (113 atoms): 205 to 274 s each on 16 vCPUs (Intel Xeon).", "melt and quench of the insulator on the channel with PET-MAD, 10 runs (295 atoms): 807 to 1,757 s each on 16 vCPUs (AMD EPYC, Intel Xeon).", "r²SCAN relaxation of the stack in our DFT code, 10 runs (385 atoms): 275 to 1,203 s each on 16 vCPUs (AMD EPYC, Intel Xeon)."]}